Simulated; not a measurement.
{"formula": "CaMgIn3", "space_group": "I-4m2", "property": "plasma frequency and Fermi velocity", "method": {"name": "r²SCAN", "program": "The DFT code and BoltzTraP2 26.3.1", "known_error": "In our tests on 28 metals, its plasma frequencies missed the measured ones by 13% in the median and were mostly too high, most of all in the magnets Fe and FeSn, at 1.7 and 2.6 times the measured."}, "notes": ["BoltzTraP2 interpolated the bands from 153 irreducible k-points. The sums over the Fermi surface are at 300 K, without spin–orbit coupling. The plasma frequency is Drude's, unscreened. All electrons are taken to have one mean free path λ, which isn't calculated. Correlations that make electrons heavier are left out."], "values": {"plasma_frequency_eV": 4.49, "rms_fermi_velocity_1e5_m_per_s": 9.7, "resistivity_times_mean_free_path_1e-16_ohm_m2": 24.4, "lowest_plasma_frequency_eV": 3.27, "highest_plasma_frequency_eV": 4.99, "resistivity_times_mean_free_path_along_best_axis_1e-16_ohm_m2": 20.1, "resistivity_times_mean_free_path_along_worst_axis_1e-16_ohm_m2": 43.0}, "structure": {"cell": {"a": 4.586, "c": 12.696}, "sites": [["Ca", "2a", 0, 0, 0], ["Mg", "2c", 0, 0.5, 0.25], ["In", "2d", 0, 0.5, 0.75], ["In", "4e", 0, 0, 0.3913]], "relaxed_in": "r²SCAN", "starting_structure": "a calculated one from the Alexandria database"}, "ground_state": {"method": "r²SCAN", "program": "dft", "energy_above_hull_meV_per_atom": 43, "magnetic_order": "none"}, "notes_on_the_results": {"notes": ["The plasma frequency is 4.99 eV in the ab plane and 3.27 along c, with a root mean square of 4.49. On their own k-mesh, these sums have 0.22 states per eV and atom at the Fermi level.", "The resistivity times λ is 20.1 × 10⁻¹⁶ Ω m² in the ab plane and 43.0 along c, with a harmonic mean of 24.4."]}, "run_times": {"this_property": ["r²SCAN single point with band energies, 2 runs (5 atoms, 400 k-points): 15 s (bands at 65 k-points) and 22 s (bands at 153 k-points) on 4 vCPUs (AMD EPYC).", "r²SCAN single point with band energies (5 atoms, 400 k-points, bands at 320 k-points): 11 s on 16 vCPUs (AMD EPYC).", "BoltzTraP2, band interpolation and Boltzmann transport, 2 runs (5 atoms, 3 bands): 9 s (65 irreducible k-points) and 9 s (153 irreducible k-points) on 4 vCPUs (Intel Xeon).", "Together these used 6.6 vCPU-minutes."]}}